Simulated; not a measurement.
{"material": "monolayer HfSe₂ on In(001)", "family": "contacts to monolayer semiconductors", "design": {"channel": "HfSe2", "contact": "In", "face": "(001)"}, "system": "monolayer HfSe₂ on In(001)", "channel": "HfSe₂", "contact": "In", "contact_structure": "body-centred tetragonal", "contact_face": "(001)", "method": "One unstrained sheet on a slab of the contact, relaxed in r²SCAN+rVV10 by our DFT code, with 0.1 eV of Gaussian smearing, from a structure that the learned potential PET-MAD had chosen and relaxed. The Fermi level and the electrostatic potential are from r²SCAN+rVV10 single points in our DFT code. The work of separation is from r²SCAN+rVV10 single points on the whole and its two parts, in our DFT code. The free sheet's HSE06 band edges, from our DFT code, with corrections for spin–orbit coupling and the k-mesh from r²SCAN+rVV10 in VASP 6.6.1 (our patched build), are placed by the electrostatic potential at the sheet's innermost atoms. The values are the cells' weighted mean. The sheet can shift the work function even of this contact's underside, so that is taken from a single point on each bare slab, with the contact's atoms left in place, in r²SCAN+rVV10 in our DFT code. The change in the vacuum level is counted from that bare underside too, so it includes any change that the sheet makes by moving the contact's top atoms.", "check_against_measurements": {"summary": "Against published spectra of 18 monolayers on clean conductors (such as those of Bruix et al.), hole barriers were 0.20 eV off (root mean square, and 0.64 at worst), and the change from one channel to another 0.13 eV off, while three monolayer transistors' electron barriers (Xing et al. and Liu et al.) were 0.16 to 0.63 eV under the calculated ones. The change from one contact to another is much less sure: in those spectra it was 0.23 eV off, no better than predicting no change (0.20), and in devices, mostly of thicker flakes that were calculated as one sheet, it was 0.34 eV off against 0.42, a gain that rests on one laboratory's series, with only 5 of 14 large calculated changes measured at half their size or more. One more measured contact gave no result, as its relaxation didn't settle. A later comparison, with one spectrum each of MoSSe, WSSe, PtTe₂, phosphorene, arsenene and PbI₂ (such as that of Sakano et al.), was worse: their hole barriers were 0.38 eV off (0.73 for phosphorene), and a change of channel 0.41 eV, against 0.73 for predicting none. Beyond those, only the dichalcogenides of Mo and W, PtSe₂, InSe and GaSe were compared. The other properties, the metallic compounds and most of the other contacts weren't.", "properties": {"electron barrier": {"bar": "missed, with an error of 0.23 eV in a change of contact in spectra, against 0.20 for predicting no change, though it met the bar in devices and, over all the spectra, for a change of channel", "least_change_taken_as_resolved": "0.45 eV"}, "hole barrier": {"bar": "missed, with an error of 0.23 eV in a change of contact in spectra, against 0.20 for predicting no change, though it met the bar in devices and, over all the spectra, for a change of channel", "least_change_taken_as_resolved": "0.45 eV"}}, "failed": {"a barrier's change between two contacts, against spectra": "an error in a change of 0.23 eV, against a bar of 0.40 and 0.20 for predicting no change, though it beat that against devices"}}, "limits": "This is an ideal, clean and static contact to an undoped sheet, unlike a metal that is evaporated straight onto one. The free sheet's edges are moved rigidly, which leaves out the contact's screening of the gap and the mixing of their states. Barriers read from transistors can be far lower. Only pure Fe, Co and Ni have spin, and no charge density wave is looked for, though a contact's free top layer can relax into one. A thin slab's work function and the change in its vacuum level swing with its thickness, and the sheet can settle differently on each slab. Here the two slabs' changes are 0.04 eV apart (0.9% of the work function).", "definitions": "The electron barrier is the sheet's conduction edge less the Fermi level, and the hole barrier the Fermi level less its valence edge. The spacing is between the two facing planes of atoms. The work of separation parts the two without letting either relax.", "free_sheet": {"structure": "1T", "lattice_A": [3.754, 3.754], "ionisation_energy_eV": 5.908, "electron_affinity_eV": 4.772}, "values": {"electron_barrier_eV": 0.214, "hole_barrier_eV": 0.922, "work_function_of_slab_underside_eV": 3.927, "vacuum_level_change_on_adding_sheet_eV": 0.97, "rigid_work_of_separation_J_per_m2": 0.441, "spacing_between_outer_planes_A": 3.124}, "cells": [{"contact_thickness": "4 planes", "contact_strains": [0.0129, -0.0254], "area_A2": 61.04, "weight": 0.5, "values": {"electron_barrier_eV": 0.221, "hole_barrier_eV": 0.915, "work_function_of_slab_underside_eV": 3.924, "vacuum_level_change_on_adding_sheet_eV": 0.988, "rigid_work_of_separation_J_per_m2": 0.43, "spacing_between_outer_planes_A": 3.141}, "largest_force_eV_per_A": 0.01, "structure_from_learned_potential": {"cell_A": [[-0.0, 6.503, 0.0], [-9.386, -3.251, 0.0], [0.0, 0.0, 27.82]], "symbols": ["Hf", "Se", "Se", "Hf", "Se", "Se", "Hf", "Se", "Se", "Hf", "Se", "Se", "Hf", "Se", "Se", "In", "In", "In", "In", "In", "In", "In", "In", "In", "In", "In", "In", "In", "In", "In", "In", "In", "In", "In", "In", "In", "In", "In", "In"], "positions_A": [[-10.001, 1.888, 19.273], [-10.01, 4.055, 20.819], [-8.132, 2.971, 17.682], [-6.253, 1.891, 19.269], [-6.253, 4.052, 20.82], [-4.372, 2.972, 17.682], [-8.134, 5.132, 19.276], [-8.126, 7.307, 20.815], [-6.252, 6.218, 17.698], [-2.504, 1.889, 19.274], [-2.494, 4.055, 20.82], [-0.618, 2.97, 17.694], [-4.373, 5.131, 19.277], [-4.378, 7.307, 20.816], [-2.502, 6.221, 17.695], [0.026, -0.045, 14.548], [-3.104, -0.046, 14.612], [-6.246, -0.044, 14.616], [-0.0, 3.206, 14.603], [-3.129, 3.205, 14.547], [-6.245, 3.205, 14.521], [-1.564, 4.877, 11.999], [-4.693, 4.877, 11.999], [-7.822, -1.626, 11.999], [-1.564, 1.626, 11.999], [-4.693, 1.626, 11.999], [-7.822, 1.626, 11.999], [-3.129, 3.252, 9.515], [-6.257, 3.252, 9.515], [0.0, 0.0, 9.515], [-3.129, 0.0, 9.515], [-6.257, 0.0, 9.515], [0.0, 3.252, 9.515], [-4.693, 1.626, 7.0], [-7.822, 1.626, 7.0], [-1.564, 4.877, 7.0], [-4.693, -1.626, 7.0], [-7.822, -1.626, 7.0], [-1.564, 1.626, 7.0]]}, "structure_after_dft": {"cell_A": [[-0.0, 6.503, 0.0], [-9.386, -3.251, 0.0], [0.0, 0.0, 27.82]], "symbols": ["Hf", "Se", "Se", "Hf", "Se", "Se", "Hf", "Se", "Se", "Hf", "Se", "Se", "Hf", "Se", "Se", "In", "In", "In", "In", "In", "In", "In", "In", "In", "In", "In", "In", "In", "In", "In", "In", "In", "In", "In", "In", "In", "In", "In", "In"], "positions_A": [[-10.001, 1.881, 19.305], [-10.009, 4.046, 20.852], [-8.131, 2.967, 17.717], [-6.252, 1.885, 19.303], [-6.251, 4.047, 20.852], [-4.375, 2.966, 17.717], [-8.134, 5.127, 19.307], [-8.127, 7.299, 20.85], [-6.253, 6.214, 17.727], [-2.504, 1.88, 19.305], [-2.494, 4.047, 20.851], [-0.62, 2.963, 17.723], [-4.371, 5.127, 19.307], [-4.376, 7.298, 20.85], [-2.499, 6.216, 17.722], [0.012, -0.024, 14.558], [-3.119, -0.026, 14.602], [-6.25, -0.024, 14.62], [0.006, 3.225, 14.606], [-3.122, 3.226, 14.559], [-6.248, 3.23, 14.535], [-1.564, 4.877, 12.0], [-4.693, 4.877, 12.0], [-7.822, -1.626, 12.0], [-1.564, 1.626, 12.0], [-4.693, 1.626, 12.0], [-7.822, 1.626, 12.0], [-3.129, 3.252, 9.471], [-6.257, 3.252, 9.471], [0.0, 0.0, 9.471], [-3.129, 0.0, 9.471], [-6.257, 0.0, 9.471], [0.0, 3.252, 9.471], [-4.693, 1.626, 6.959], [-7.822, 1.626, 6.959], [-1.564, 4.877, 6.959], [-4.693, -1.626, 6.959], [-7.822, -1.626, 6.959], [-1.564, 1.626, 6.959]]}}, {"contact_thickness": "5 planes", "contact_strains": [0.0129, -0.0254], "area_A2": 61.04, "weight": 0.5, "values": {"electron_barrier_eV": 0.207, "hole_barrier_eV": 0.93, "work_function_of_slab_underside_eV": 3.931, "vacuum_level_change_on_adding_sheet_eV": 0.952, "rigid_work_of_separation_J_per_m2": 0.452, "spacing_between_outer_planes_A": 3.108}, "largest_force_eV_per_A": 0.006, "structure_from_learned_potential": {"cell_A": [[-0.0, 6.503, 0.0], [-9.386, -3.251, 0.0], [0.0, 0.0, 30.365]], "symbols": ["Hf", "Se", "Se", "Hf", "Se", "Se", "Hf", "Se", "Se", "Hf", "Se", "Se", "Hf", "Se", "Se", "In", "In", "In", "In", "In", "In", "In", "In", "In", "In", "In", "In", "In", "In", "In", "In", "In", "In", "In", "In", "In", "In", "In", "In", "In", "In", "In", "In", "In", "In"], "positions_A": [[-12.607, 5.005, 21.818], [-12.61, 7.168, 23.365], [-10.731, 6.084, 20.229], [-8.858, 5.003, 21.814], [-8.848, 7.167, 23.362], [-6.974, 6.081, 20.232], [-10.729, 8.243, 21.823], [-10.73, 10.42, 23.361], [-8.858, 9.332, 20.239], [-5.105, 4.994, 21.816], [-5.098, 7.167, 23.359], [-3.219, 6.081, 20.244], [-6.97, 8.25, 21.812], [-6.979, 10.418, 23.359], [-5.099, 9.333, 20.229], [0.003, -0.05, 17.148], [-3.126, -0.037, 17.158], [-6.256, -0.049, 17.106], [0.002, 3.2, 17.042], [-3.125, 3.206, 17.035], [-6.253, 3.203, 17.062], [-1.564, 4.877, 14.534], [-4.693, 4.877, 14.534], [-7.822, -1.626, 14.534], [-1.564, 1.626, 14.534], [-4.693, 1.626, 14.534], [-7.822, 1.626, 14.534], [-3.129, 3.252, 12.019], [-6.257, 3.252, 12.019], [0.0, 0.0, 12.019], [-3.129, 0.0, 12.019], [-6.257, 0.0, 12.019], [0.0, 3.252, 12.019], [-4.693, 1.626, 9.506], [-7.822, 1.626, 9.506], [-1.564, 4.877, 9.506], [-4.693, -1.626, 9.506], [-7.822, -1.626, 9.506], [-1.564, 1.626, 9.506], [-6.257, 0.0, 7.0], [-9.386, 0.0, 7.0], [-3.129, 3.252, 7.0], [-6.257, 3.252, 7.0], [-9.386, -3.252, 7.0], [-3.129, 0.0, 7.0]]}, "structure_after_dft": {"cell_A": [[-0.0, 6.503, 0.0], [-9.386, -3.251, 0.0], [0.0, 0.0, 30.365]], "symbols": ["Hf", "Se", "Se", "Hf", "Se", "Se", "Hf", "Se", "Se", "Hf", "Se", "Se", "Hf", "Se", "Se", "In", "In", "In", "In", "In", "In", "In", "In", "In", "In", "In", "In", "In", "In", "In", "In", "In", "In", "In", "In", "In", "In", "In", "In", "In", "In", "In", "In", "In", "In"], "positions_A": [[-12.608, 4.985, 21.775], [-12.606, 7.146, 23.324], [-10.728, 6.064, 20.184], [-8.859, 4.982, 21.777], [-8.848, 7.147, 23.322], [-6.971, 6.061, 20.19], [-10.729, 8.225, 21.78], [-10.729, 10.4, 23.319], [-8.855, 9.312, 20.193], [-5.103, 4.974, 21.78], [-5.094, 7.148, 23.319], [-3.22, 6.059, 20.197], [-6.971, 8.231, 21.777], [-6.976, 10.398, 23.322], [-5.101, 9.315, 20.185], [0.008, -0.02, 17.121], [-3.13, -0.014, 17.137], [-6.264, -0.02, 17.112], [-0.002, 3.232, 17.043], [-3.123, 3.236, 17.019], [-6.246, 3.23, 17.061], [-1.564, 4.877, 14.522], [-4.693, 4.877, 14.522], [-7.822, -1.626, 14.522], [-1.564, 1.626, 14.522], [-4.693, 1.626, 14.522], [-7.822, 1.626, 14.522], [-3.129, 3.252, 12.017], [-6.257, 3.252, 12.017], [0.0, 0.0, 12.017], [-3.129, 0.0, 12.017], [-6.257, 0.0, 12.017], [0.0, 3.252, 12.017], [-4.693, 1.626, 9.558], [-7.822, 1.626, 9.558], [-1.564, 4.877, 9.558], [-4.693, -1.626, 9.558], [-7.822, -1.626, 9.558], [-1.564, 1.626, 9.558], [-6.257, 0.0, 7.075], [-9.386, 0.0, 7.075], [-3.129, 3.252, 7.075], [-6.257, 3.252, 7.075], [-9.386, -3.252, 7.075], [-3.129, 0.0, 7.075]]}}], "notes_on_the_results": {"notes": ["in the slab's own method the sheet's conduction edge lies at +0.04 eV from the Fermi level, so with 0.1 eV of smearing electrons enter that band and hold the Fermi level there; the electron barrier uses HSE06's edge with its spin–orbit shift, which lies at +0.17 eV from that one"]}, "run_times": ["starting structure from the learned potential PET-MAD, 2 runs (39 to 45 atoms): 22 to 33 s each on 16 vCPUs (AMD EPYC).", "r²SCAN+rVV10 relaxation in our DFT code, 2 runs (39 to 45 atoms): 89 to 259 s each on 16 vCPUs (AMD EPYC, Intel Xeon).", "r²SCAN+rVV10 single point in our DFT code, 2 runs (39 to 45 atoms): 97 to 216 s each on 16 vCPUs (AMD EPYC).", "r²SCAN+rVV10 single points on the whole and its two parts in our DFT code, 2 runs (39 to 45 atoms): 133 to 211 s each on 16 vCPUs (AMD EPYC, Intel Xeon).", "single point in r²SCAN+rVV10, in our DFT code, 2 runs (24 to 30 atoms): 69 to 125 s each on 8 vCPUs (AMD EPYC, Intel Xeon)."]}